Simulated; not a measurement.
{"formula": "Fe4OF7", "space_group": "Cmc2_1", "property": "spontaneous polarisation and its reversal", "method": {"name": "r²SCAN+U (U = 2.5 eV on Fe), with a search for a non-polar structure from which the Berry phase could be followed, at 0 K", "program": "The DFT code, with our own scripts for that search", "known_error": "The error of these figures isn't known, since our tests against measurement counted no such run."}, "notes": ["References were sought only in the crystal's primitive cell. An antipolar order that needs a larger cell wasn't tried, and could lie far lower, even below the crystal.", "The search can miss a real ferroelectric, as in our tests it did NaNO₂, which reverses by turning its groups.", "The remaining notes are on the crystal's structure and ground state.", "In our tests on five chlorides and bromides, the gap in r²SCAN with a U was up to 1.5 eV too narrow. We have tested no fluoride, whose gap may be several eV too narrow.", "r²SCAN+U can choose the wrong magnetic order, or give one to a crystal that really has none."], "caution": "Some of these results are doubtful; see the notes after them.", "structure": {"cell": {"a": 6.366, "b": 13.744, "c": 6.589}, "sites": [["Fe", "4a", 0, 0.1251, 0], ["Fe", "4a", 0, 0.3736, 0.4618], ["Fe", "8b", 0.2383, 0.1246, 0.4605], ["O", "4a", 0, 0.1279, 0.2767], ["F", "4a", 0, 0.1259, 0.6917], ["F", "4a", 0, 0.3774, 0.1559], ["F", "4a", 0, 0.3779, 0.7622], ["F", "8b", 0.2357, 0.2209, 0.9696], ["F", "8b", 0.2386, 0.0305, 0.9707]], "relaxed_in": "r²SCAN+U (U = 2.5 eV on Fe)", "starting_structure": "a calculated one from the Alexandria database"}, "values": {"spontaneous_polarisation_μC_per_cm2": null, "switching_barrier_upper_bound_meV_per_atom": null, "polar_well_depth_upper_bound_meV_per_atom": null, "ideal_switching_field_upper_bound_MV_per_cm": null}, "ground_state": {"method": "r²SCAN+U", "program": "dft", "energy_above_hull_meV_per_atom": 29, "magnetic_order": "ferrimagnetic"}, "notes_on_the_results": {"notes": ["This run failed a check, so its figures are only in these notes, as calculated, and aren't given as values. The non-polar structure that was found is so distant that, without a firm path to it, it says little of the polar well.", "No polarisation or barrier is given. The reference is a non-polar structure halfway to the reversed crystal, but its moments aren't the crystal's. Each atom is taken straight to a nearby place of its kind in the reversed copy, so routes on which a group turns far, and most on which layers slide, aren't tried.", "Relaxed with its symmetry held, the reference has space group P-1, and came out 119 meV per atom above the crystal.", "With its own axes and origin, it has a = 6.217 Å, b = 6.806 Å, c = 7.321 Å, alpha = 67.33°, beta = 87.35° and gamma = 80.8°, with Fe at 2i (0.1251, 0.6939, 0.1549), Fe at 2i (0.2175, 0.6792, 0.6829), Fe at 2i (0.3067, 0.2484, 0.6004), Fe at 2i (0.3266, 0.2293, 0.0721), O at 2i (0.2045, 0.369, 0.7855), F at 1a (0, 0, 0), F at 1h (0.5, 0.5, 0.5), F at 2i (0.0148, 0.2904, 0.125), F at 2i (0.0405, 0.7241, 0.4275), F at 2i (0.2928, 0.3652, 0.312), F at 2i (0.2934, 0.9699, 0.5861), F at 2i (0.3756, 0.6916, 0.9635) and F at 2i (0.436, 0.9099, 0.2251).", "The search found only far references, which take a large shear, or a shift of over 1.2 Å for some atom or 0.56 Å as a root mean square. A real crystal may well not switch by so long a route.", "With a U this crystal's electrons have several states, which weren't searched again in the reference. That could therefore lie lower, so its energy, the well's depth and the field aren't given as values. Where a reference slides back into the crystal, it is relaxed again from a symmetric filling of the orbitals, which can leave it tens of meV per atom too high."]}, "run_times": {"this_property": ["r²SCAN+U relaxation, 2 runs (24 atoms, spin-polarised): 46 s (72 k-points, 2 steps) and 2.1 min (36 k-points, 23 steps) on 16 vCPUs (AMD EPYC).", "r²SCAN+U single point (24 atoms, 150 k-points, spin-polarised): 59 s on 16 vCPUs (AMD EPYC).", "r²SCAN+U single point with band energies, 2 runs (24 atoms, 150 k-points, spin-polarised): 69 s (bands at 66 k-points) and 91 s (bands at 252 k-points) on 16 vCPUs (AMD EPYC).", "Together these used 1.7 vCPU-hours."]}}